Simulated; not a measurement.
{"formula": "AuSb2As", "space_group": "R-3m", "property": "plasma frequency and Fermi velocity", "method": {"name": "r²SCAN", "program": "The DFT code and BoltzTraP2 26.3.1", "known_error": "In our tests on 28 metals, its plasma frequencies missed the measured ones by 13% in the median and were mostly too high, most of all in the magnets Fe and FeSn, at 1.7 and 2.6 times the measured."}, "notes": ["BoltzTraP2 interpolated the bands from 213 irreducible k-points. The sums over the Fermi surface are at 300 K, without spin–orbit coupling. The plasma frequency is Drude's, unscreened. All electrons are taken to have one mean free path λ, which isn't calculated. Correlations that make electrons heavier are left out."], "structure": {"cell": {"a": 4.019, "c": 20.242}, "sites": [["Au", "3a", 0, 0, 0], ["Sb", "6c", 0, 0, 0.2523], ["As", "3b", 0, 0, 0.5]], "relaxed_in": "r²SCAN", "starting_structure": "a calculated one from the Alexandria database"}, "values": {"plasma_frequency_eV": 9.0, "rms_fermi_velocity_1e5_m_per_s": 13.2, "resistivity_times_mean_free_path_1e-16_ohm_m2": 8.53, "lowest_plasma_frequency_eV": 8.95, "highest_plasma_frequency_eV": 9.11, "resistivity_times_mean_free_path_along_best_axis_1e-16_ohm_m2": 8.49, "resistivity_times_mean_free_path_along_worst_axis_1e-16_ohm_m2": 8.61}, "ground_state": {"method": "r²SCAN", "program": "dft", "energy_above_hull_meV_per_atom": 60, "magnetic_order": "none"}, "notes_on_the_results": {"notes": ["The plasma frequency is 8.95 eV in the ab plane and 9.11 along c, with a root mean square of 9.00. On their own k-mesh, these sums have 0.42 states per eV and atom at the Fermi level.", "The resistivity times λ is 8.49 × 10⁻¹⁶ Ω m² in the ab plane and 8.61 along c, with a harmonic mean of 8.53.", "The remaining notes are on the crystal's structure and ground state.", "Another structure of this formula, one from Alexandria in space group Pmm2, lies 19 meV per atom below the crystal."]}, "run_times": {"this_property": ["r²SCAN single point with band energies, 3 runs (4 atoms, 500 k-points): from 9 s (bands at 98 k-points) to 13 s (bands at 320 k-points) on 4 vCPUs (Intel Xeon), summing to 32 s.", "BoltzTraP2, band interpolation and Boltzmann transport, 2 runs (4 atoms, 4 bands): 11 s (98 irreducible k-points) and 11 s (213 irreducible k-points) on 4 vCPUs (AMD EPYC).", "Together these used 3.6 vCPU-minutes."]}}